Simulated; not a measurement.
{"formula": "CsZn2PuBr8", "space_group": "R-3", "property": "magnetic ground state among collinear orders", "method": {"name": "r²SCAN+U (U = 1 eV on Pu)", "program": "dft", "known_error": "Our tests don't give its error for the magnetic order of a compound of Np or Pu, and it can choose the wrong order, or give one to a crystal that really has none."}, "notes": ["The moments are spins alone, and a site's is that within a sphere whose radius is about 0.4 of its atom's shortest bond.", "The values with spin–orbit coupling rest on a further run, with no atom moved and the spins started along c. All the others leave it out. A small change in an actinide's spin doesn't show that the coupling matters little.", "The moments on plutonium are the spins alone, without the orbital moment, which opposes the spin and is usually as large or larger. The real moments on plutonium, and their order, may be quite different, or they may vanish. With five 5f electrons plutonium's real moment is about 1 μB at most, and with six it is zero, so a larger spin here doesn't mean a larger real moment.", "With spin–orbit coupling a gap in r²SCAN+U is usually too narrow, so it needn't be nearer the real one than the gap without."], "caution": "Some of these results are doubtful; see the notes after them.", "values": {"magnetic_order": "ferromagnetic", "kind_of_order_is_decided_in_this_method": false, "net_moment_μB_per_formula_unit": 5.0, "magnetisation_T": 0.14, "site_moments_μB": {"Pu": 4.82}, "with_spin_orbit": {"sizes_of_spin_moments_μB": {"Pu": 4.66}, "net_spin_moment_μB_per_formula_unit": 4.86}, "without_it_on_the_same_k_points": {"sizes_of_spin_moments_μB": {"Pu": 4.82}, "net_spin_moment_μB_per_formula_unit": 5.0}, "list_of_orders": [{"order": "parallel spins", "energy_meV_per_magnetic_atom": 0}, {"order": "spins opposed in none of the Pu–Pu pairs at 6.86 Å and all at 10.81 Å", "energy_meV_per_magnetic_atom": 0.0}, {"order": "spins opposed in all of the Pu–Pu pairs at 6.86 Å and all at 10.81 Å", "energy_meV_per_magnetic_atom": 0.1}, {"order": "spins opposed in half of the Pu–Pu pairs at 6.86 Å and all at 10.81 Å", "energy_meV_per_magnetic_atom": 0.1}]}, "structure": {"cell": {"a": 6.867, "c": 30.2}, "sites": [["Cs", "3a", 0, 0, 0], ["Zn", "6c", 0, 0, 0.2519], ["Pu", "3b", 0, 0, 0.5], ["Br", "6c", 0, 0, 0.3288], ["Br", "18f", -0.0056, 0.3219, 0.1105]], "relaxed_in": "r²SCAN+U (U = 1 eV on Pu)", "starting_structure": "a calculated one from the Alexandria database"}, "ground_state": {"method": "r²SCAN+U", "program": "dft", "energy_above_hull_meV_per_atom": 36}, "notes_on_the_results": {"notes": ["By their coarse meshes of k-points, the list's energies can be several meV off.", "The lowest orders that were compared lie within 1 meV per magnetic atom of each other, so in this method the crystal would order only below about 10 K, if at all, unless other pairs of spins couple more strongly.", "The magnetic order is undecided, since the lowest states are too close to rank with confidence. One of them has opposed spins and no net moment, and the values are for another.", "This is the lowest state found from 11 collinear starts. The list's distances and energies, per Pu, are from rougher runs with fewer k-points, on the structure relaxed from parallel spins. With the full k-points, and relaxed only where that promised a gain, the best other state lies within 0.1 meV per Pu of it. The list leaves out further states, from +0.1 up.", "An order of the f orbitals strains the crystal by up to 0.4%, which is averaged out in the structure that is given. Before that averaging, Pu has 6 Br (4 at 2.89 and 2 at 2.91 Å).", "The electrons with a U may settle in several states, and this is the lowest that a search found in this cell. The orbitals with a U have less symmetry than the starting structure, and the atoms were free to follow."]}}